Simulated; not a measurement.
{"formula": "Ba2Cu4InGe3", "space_group": "P-4m2", "property": "optical response and colour of a metal", "method": {"name": "r²SCAN", "program": "dft", "known_error": "In our tests on 21 metals, its reflectance near 633 nm missed the measured one by 4 percentage points in the median, but by 19 to 28 in copper, TiN and AuAl₂, and in an earlier test by 38 in VN."}, "notes": ["The spectrum is that of independent particles, without local fields or spin–orbit coupling. The free electrons' damping isn't calculated, but taken as 0.1 eV. The transitions between bands are smeared by 0.1 eV, and their lifetimes, which would smooth peaks and dips, are left out.", "A reflectance is a flat surface's at normal incidence, and the colour is that of its mirror reflection in daylight. They and ε are means over polarisations. The film is free-standing and has that mean ε, and the sunlight is AM1.5G. The sphere is far smaller than the wavelength, and a value for a range is a mean over photon energy. The dip is the lowest clear local minimum from 390 to 750 nm, and its place is only rough.", "r²SCAN puts the filled d bands of Cu too high, so any transitions from them begin too low, in a true metal by some tenths of an eV.", "The lowest plasmon is taken as the first energy at which ε₁ rises through zero with an ε₂ under 2, or under 5 if that zero is sharp. The strongest peak of energy loss can lie far higher. Over 8 eV ε₁ often grazes zero, so the plasmon can be many eV wide, and another zero could have counted. Its energy hasn't been tested against measurement."], "values": {"unscreened_plasma_energy_of_free_electrons_eV": 4.6, "least_unscreened_plasma_energy_over_polarisations_eV": 3.69, "polarisation_of_plasmon_and_onset": "across c", "lowest_plasmon_eV": 12.07, "interband_onset_eV": null, "reflectance_percent": {"450 nm": 35, "550 nm": 47, "633 nm": 56, "650 nm": 56}, "permittivity_at_633_nm": {"ε1": -5.8, "ε2": 12}, "dip_in_reflectance": {"wavelength_nm": 470, "reflectance_percent": 33}, "interband_ε2": {"0.5 eV": 54, "0.75 eV": 32, "1 eV": 24, "1.25 eV": 22, "1.5 eV": 17, "2 eV": 11, "3 eV": 10, "5 eV": 6.5}, "plasmonic_quality_−ε1/ε2_at_633_nm": 0.48, "colour_CIELAB": {"L*": 75, "a*": 4, "b*": 15, "C*": 15}, "sunlight_absorbed_by_an_opaque_piece_percent": 41, "daylight_through_a_10_nm_film_percent": 44, "width_of_hyperbolic_range_eV": 0.0, "absorption_of_a_small_sphere_in_water_um2_per_um3": {"400 to 700 nm": 23, "700 to 1350 nm": 6.9}, "mean_interband_ε2_from_800_to_2500_nm": 27}, "structure": {"cell": {"a": 4.421, "c": 10.613}, "sites": [["Ba", "2g", 0, 0.5, 0.2382], ["Cu", "1a", 0, 0, 0], ["Cu", "1b", 0.5, 0.5, 0], ["Cu", "2g", 0, 0.5, 0.6385], ["In", "1c", 0.5, 0.5, 0.5], ["Ge", "1d", 0, 0, 0.5], ["Ge", "2g", 0, 0.5, 0.8843]], "relaxed_in": "r²SCAN", "starting_structure": "a calculated one from the Alexandria database"}, "ground_state": {"method": "r²SCAN", "program": "dft", "energy_above_hull_meV_per_atom": 96, "magnetic_order": "none"}, "notes_on_the_results": {"notes": ["The free electrons' plasma energy is 4.60 eV (5.0 across c and 3.7 along c). The plasmon is given for light polarised across c, where the crystal conducts best. That polarisation's ε₁ first rises through zero at 2.59 eV, but with an ε₂ of 7.0 that is too damped to count as a plasmon. The lowest zero that is sharp, or has little loss, is the plasmon at 12.07 eV.", "Up to 8 eV, the mean ε₂ of the transitions between bands has a local peak of 11 at 3.3 eV. For light polarised across c, the ε₂ of the transitions between bands is already over 1 at 0.3 eV, the lowest energy that is looked at, so no onset is given. A clear window, in which it stays under 1 just above the plasmon, is looked for only where the plasmon lies under 5 eV.", "At 633 nm, by axis, ε is −7.2 + 15i across c and −3.1 + 6.8i along c. Depending on the polarisation, it reflects 60% across c and 48% along c, a contrast of 12 points.", "Between 0.5 and 5 eV, a small sphere of it in water absorbs with its most prominent peak at 2.48 eV, where its cross-section for each volume is 30 μm² per μm³ and ε is −2.3 + 7.1i for the polarisation that absorbs most. By 5 eV that cross-section has risen further, to 81. The sphere's plasmon needs ε₁ near −3.5 and a small ε₂.", "From 3.31 eV to 4.30 eV, ε₁ is negative for one polarisation and positive for another, and that is the widest of several such stretches. But to count as hyperbolic it has to be larger in size than ε₂ in both, and no such range is 0.05 eV wide. Within that stretch it comes nearest at 3.87 eV, where ε is −2.5 + 9.8i across c and 2.4 + 9.7i along c."]}, "run_times": {"this_property": ["r²SCAN single point with independent-particle optics (10 atoms, 294 k-points, 147-point k-mesh for the optics, 148 bands, k·p interpolation between the k-points): 80 s on 4 vCPUs (AMD EPYC)."]}}